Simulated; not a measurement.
{"title": "A matched pair for the selective deposition of Ru: Ru(tmm)(CO)₃, with SiMe₃(NMe₂) as the inhibitor, on Ru(0001) and on GaN", "precursor": "Ru(tmm)(CO)₃ [tricarbonyl(trimethylenemethane)ruthenium]", "inhibitor": "SiMe₃(NMe₂) [(dimethylamino)trimethylsilane]", "co-reactant": "H₂ [hydrogen]", "series": ["Selective deposition: Ru(tmm)(CO)₃ [tricarbonyl(trimethylenemethane)ruthenium], after SiMe₃(NMe₂) [(dimethylamino)trimethylsilane], on two surfaces. The first is bare Ru(0001), and the second is each member in turn"], "method": "Plane-wave PAW DFT, on periodic slabs. Learned potentials quenched any glass and proposed the poses and paths, and r²SCAN+rVV10 refined the lowest, so it gives the structures, bond lengths and charges. The other functionals' energies are single points on those structures, with hybrids only where the slab has a gap. A lower pose or path may exist, and only a few sorts of first reaction were searched. On a layer those were up to three sorts at what is left of the surface, and one attack on the inhibitor.", "known_errors": "Such calculations failed our test of whether they predict a measured selectivity. A kinetic rule, which we fixed beforehand, turned their energies into a call of growth on one surface, on the other, or with no selectivity. It was right for 22 of 50 published cases (44%), where always saying “no selectivity” is right for 25. Of the 25 selective cases it got 6 and had 3 backwards, and it called 9 of the other 25 selective. Where all the functionals agreed it was right for 19 of 38. On 24 further cases it got 11, as does that same guess. This tests the slabs, the energies and that rule together, and says nothing of any one energy's accuracy. The simpler comparisons of rates that are given here weren't tested themselves, and neither they nor the methods' agreement should be read as a forecast of whether or where a film grows. Each surface is one small, ideal patch, which is taken to stay as it is. A rate is that of the most reactive site that was found, however scarce, so a face with few such sites can seem as reactive as one with many. Steps, grain boundaries, dirt, later reactions, the precursor's decomposition in the gas and the growth of nuclei are left out, so a ratio of first steps' rates isn't a film's selectivity. This method's transition states missed our check against measurements: r²SCAN+rVV10 put 18 of 19, mostly of small molecules on silicon and metals, lower against the gas than experiments do, and was off by 0.38 eV on average (76% of their mean size, or 3.7 decades in a rate at 250 °C), and rev-vdW-DF2 by 0.30 eV (59%). A second check judged r²SCAN+rVV10's mean errors by pass marks that we fixed beforehand. Its measurements are mostly of small molecules, and its desorptions mostly of weakly bound ones, near 200 K. The 55 free-energy barriers to desorption from metals were 22% off, mostly too high, which passes, but is no better than guessing one value for all (rev-vdW-DF2 was 30% off, mostly too low, and misses). Without Au and Ag r²SCAN+rVV10's error is 32%, which would miss. The 31 on bare oxides and graphite were 18% off, which passes (rev-vdW-DF2 was 29% off, and misses). The 20 prefactors of desorption were 1.5 decades off, mostly too high, which only just passes, but is no better than guessing one value for all. The 16 free-energy barriers to a first reaction on metals were 26% off, mostly too low, which misses (rev-vdW-DF2 was 26% off, mostly too low, and misses). The 14 free-energy barriers to a layer's decomposition on metals were 51% off, mostly too high, which misses, and is no better than guessing one value for all (rev-vdW-DF2 was 50% off, and misses). The worst was four times too high, in a perfect layer that left its fragments no free site, and 3 more layers gave no value. The 10 chances that a precursor reacts at a collision were 4.2 decades off, too high in 8, which misses, and is no better than guessing one value for all (rev-vdW-DF2 was 4.0 decades off, too high in 8, and misses). About half of those references are our estimates from the dose that saturates a face, whereas the calculation is for its best site. The 12 chances that H₂ or CH₄ reacts at a collision with a metal were 1.6 decades off, too high in 12, which passes (rev-vdW-DF2 was 1.0 decades off, too high in 10, and passes). The 43 full layers' densities were 27% off, which misses. On metals the outcome was right for 42 of 43 molecules that react on heating, and 18 of 27 that leave whole, which misses. Another 5 of its slowest cases hadn't ended. No rate was checked for a precursor of Mo, Ru or Hf, on a native oxide, or for any precursor on a layer. The GaN slab isn't in its lowest form. The values here count from the slab as it was prepared, unless they say otherwise.", "definitions": "Energies are electronic ones, in eV, with no zero-point term. A binding energy, a top and a reaction energy count from the surface and the molecule apart, and are negative where they lie lower. A reaction's top is its highest saddle, or what stands in for one, and its products may lie higher still. Its barrier is that top above the whole molecule's bound state, as it's given. No barrier was searched between that state and the gas or a path's start, so the desorption barrier is taken as the binding's size. A reaction's values are those of the site where its path was followed, and its product may lie lower at another. A table of the fastest reaction's rates takes each method's own fastest at each temperature. But on a layer each reaction's way in from the gas was followed too, and gives the top where it's the harder step. A layer's loss counts from the intact layer, with any co-reactant apart. It's that of one of the better-held molecules, so a weaker one may go sooner, and the last ones later. A method that has no value for it is given r²SCAN+rVV10's in the fates. Those and the uptakes are a freshly dosed layer's, before any co-reactant. A star marks what is bound to the surface, and ·H a molecule or ligand that has taken up a hydrogen.", "rates": {"about": "Rates are by transition-state theory, from each named method's energies on r²SCAN+rVV10's structures, with a value for each temperature. The spread is the range of the methods' logarithms. rev-vdW-DF2 and optB88-vdW are close kin, so their agreement shows little. Gases are ideal, with their translation, rigid rotation, symmetry number and spin. Calculated vibrations are r²SCAN+rVV10's harmonic ones, of the whole molecule and of the surface's light atoms that it engages. A small imaginary one counts as real, and any under 50 cm⁻¹ is raised to that. Estimated vibrations come from a rule of ours, which turns a gas's rigid motions into soft vibrations and is fitted to calculated ones, so their prefactors are only typical ones. On 919 calculated states, most of them outside that fit, it misses the free energy's thermal part by 12% on average (about 13-fold in a rate at 280 °C), and by far more with bulky ligands, so it's shifted to match a like calculated state where there is one. For a bulky precursor that is bonded or reacting on an insulator's layer, that shift instead comes from fits of ours to how tightly its structure is held, made on about 4,000 calculated states. With each face left out in turn, they miss those states' thermal part by 5% on average (about threefold in a rate at 250 °C). They're less sure in the most crowded states, and at a top that is no saddle. On a conductor's layer the same fits are used, and are less sure, since they were made on insulators. They're corrected there by half of their mean miss on the clean face, for that precursor or else for others. Every site is taken to cover 0.2 nm², to match the calculated one, to ignore its neighbours and to trap each molecule that strikes it while it's empty. Desorption follows from that by detailed balance. “At once” marks a constant over kT/h, about 10¹³ s⁻¹, where this theory fails and no spread is given. A reaction's rate is how fast an unreacted site is converted for good, if that were its only reaction. A product can fall back until its by-product leaves, or until a further step uses it up, which is assumed to take a second. Only the time that a site spends unreacted is counted, unless a reaction's note says otherwise, so a rate can exceed that step's. A reaction with no barrier, whose product lies below the bound molecule, is taken straight from the gas, with no wait as that molecule, so its rate is an upper limit. A layer's group that leaves as a molecule counts as lost only once it's in the gas. An H atom that splits off an arriving molecule on a metal is assumed not to return. The rate includes the wait for a molecule, so it can't exceed the collisions, and methods that all reach that limit may still differ on the barrier. Tunnelling, other conformers and a weakly bound molecule's free gliding are left out, so the spread isn't the whole error. These are single steps on an ideal face, and not rates of growth.", "celsius": [150, 250, 350], "pressures_Pa": {"precursor": 10, "inhibitor": 100, "co-reactant": 100}}, "surfaces": {"Ru(0001)": {"is": "bare Ru(0001)", "work_function_eV": {"r²SCAN+rVV10": 5.15}}, "GaN": {"is": "GaN(0001), with OH on three in four of the top Ga atoms and H₂O on the rest", "note": "The slab is undoped, so the field of the crystal's spontaneous polarisation isn't screened by carriers.", "slab's_band_edges_from_the_vacuum_eV": {"r²SCAN+rVV10": {"highest_filled": -6.6, "lowest_empty": -3.56}, "HSE06-D3(BJ)": {"highest_filled": -7.2, "lowest_empty": -3.44}}}}, "precursor_on_the_clean_surfaces": {"Ru(0001)": {"cell": "1.01 nm², 64 atoms before the gas, 3×3 k-points and 540 eV", "doubts": ["Some of these results are doubtful; see the notes after them."], "whole_molecule": {"held_by": "10 bonds between its C and the face's Ru, 3 bonds between its Ru and the face's Ru and 1 bond between its O and the face's Ru", "shortest_distances_Å": {"its C to the face's Ru": 2.0, "its Ru to the face's Ru": 2.66, "its O to the face's Ru": 2.19}, "its_most_stretched_bond": "Ru–C, by 61%", "bader_charge_of_the_bound_molecule_e": -1.39, "binding_energy_eV": {"r²SCAN+rVV10": -4.17, "rev-vdW-DF2": -3.54, "optB88-vdW": -3.2, "spread": "0.97 eV (23%)"}, "vibrations": "calculated", "desorption": {"log10_prefactor_per_second_at_250_C": 18.9, "log10_rate_constant_per_second": {"r²SCAN+rVV10": [-32.3, -22.5, -15.8], "rev-vdW-DF2": [-24.7, -16.3, -10.7], "optB88-vdW": [-20.7, -13.1, -8.0], "spread": [11.6, 9.4, 7.8]}}}, "fastest_reaction_by_r²SCAN+rVV10_at_250_C": {"equation": "Ru(tmm)(CO)₃ → C₇H₅O₃Ru* + H*, by C–H scission", "doubts": ["Its top is the highest structure on the lowest way through all that DFT's search calculated, and may be no true saddle.", "Some of these results are doubtful; see the notes after them."], "sort": "scission of one of its C–H bonds", "lengths_at_its_top_Å": {"C–H, parting": 1.57}, "bader_charge_of_the_gas's_atoms_at_its_end_e": -1.74, "vibrations": "calculated", "log10_prefactor_per_second_at_250_C": 13.1, "notes_on_the_results": {"doubts": ["An approximate top stands in for its transition state, so its rate is rough."]}}, "other_reactions": [{"equation": "Ru(tmm)(CO)₃ → Ru(tmm)(CO)₂* + CO*", "doubts": ["Some of these results are doubtful; see the notes after them."], "notes_on_the_results": {"doubts": ["At 250 °C its product mostly falls back.", "Its top has no imaginary vibration among the atoms that were moved, so it's very flat, or needs more of the face to move.", "Its reaction energy is that of a lower form of the product, to which no way was calculated."]}}], "notes_on_the_results": {"doubts": ["The bound molecule has a bond far longer than in the gas (Ru–C, by 61%), so it's only loosely called whole. Its binding, and the barriers that count from it, are those of a molecule that has already opened or partly come apart."]}}}, "inhibitor_on_the_clean_surfaces": {"Ru(0001)": {"cell": "1.01 nm², 64 atoms before the gas, 3×3 k-points and 510 eV", "whole_molecule": {"held_by": "1 bond between its N and the face's Ru", "shortest_distances_Å": {"its N to the face's Ru": 2.35}, "its_most_stretched_bond": "Si–N, by 5%", "bader_charge_of_the_bound_molecule_e": 0.03, "binding_energy_eV": {"r²SCAN+rVV10": -1.45, "rev-vdW-DF2": -1.1, "optB88-vdW": -1.15, "spread": "0.35 eV (24%)"}, "vibrations": "calculated", "desorption": {"log10_prefactor_per_second_at_250_C": 18.7, "log10_rate_constant_per_second": {"r²SCAN+rVV10": [1.7, 5.0, 7.2], "rev-vdW-DF2": [5.9, 8.4, 10.0], "optB88-vdW": [5.3, 7.9, 9.6], "spread": [4.2, 3.4, 2.8]}}}, "fastest_reaction_by_r²SCAN+rVV10_at_250_C": {"equation": "SiMe₃(NMe₂) → C₅H₁₄NSi* + H*, by C–H scission", "doubts": ["Some of these results are doubtful; see the notes after them."], "sort": "scission of one of its C–H bonds", "lengths_at_its_top_Å": {"C–H, parting": 1.45}, "bader_charge_of_the_gas's_atoms_at_its_end_e": -0.6, "reaction_energy_eV": {"r²SCAN+rVV10": -2.25, "rev-vdW-DF2": -1.81, "optB88-vdW": -1.68, "spread": "0.57 eV (25%)"}, "vibrations": "calculated", "log10_prefactor_per_second_at_250_C": 12.0, "notes_on_the_results": {"doubts": ["Its reaction energy is that of a lower form of the product, to which no way was calculated."]}}, "other_reactions": [{"equation": "SiMe₃(NMe₂) → SiMe₃* + NMe₂*", "doubts": ["Some of these results are doubtful; see the notes after them."], "r²SCAN+rVV10": {"reaction_energy_eV": -2.14}, "notes_on_the_results": {"doubts": ["No path was found.", "On its path the molecule comes near its periodic image, so the values include that contact.", "Its reaction energy is that of a lower form of the product, to which no way was calculated."]}}]}, "GaN": {"whole_molecule": {"held_by": "1 hydrogen bond between its N and the face's H", "shortest_distances_Å": {"its N to the face's H": 1.92}, "bader_charge_of_the_bound_molecule_e": 0.04, "binding_energy_eV": {"r²SCAN+rVV10": -0.67, "rev-vdW-DF2": -0.57, "optB88-vdW": -0.78, "HSE06-D3(BJ)": -0.67, "ωB97M-V": -0.66, "spread": "0.21 eV (31%)"}, "vibrations": "calculated", "desorption": {"log10_prefactor_per_second_at_250_C": 17.9, "log10_rate_constant_per_second": {"r²SCAN+rVV10": [11.1, 12.4, "at once"], "rev-vdW-DF2": [12.3, "at once", "at once"], "optB88-vdW": [9.8, 11.4, 12.4], "HSE06-D3(BJ)": [11.1, 12.4, "at once"], "ωB97M-V": [11.3, 12.5, "at once"], "spread": [2.5, null, null]}}}, "fastest_reaction_by_r²SCAN+rVV10_at_250_C": {"equation": "SiMe₃(NMe₂) → SiC₅H₁₅N(H)*, with what it took from the face in brackets", "doubts": ["Some of these results are doubtful; see the notes after them."], "sort": "a reaction in which the face's O–H bond parts", "bader_charge_of_the_gas's_atoms_at_its_end_e": 0.32, "reaction_energy_eV": {"r²SCAN+rVV10": -0.9, "rev-vdW-DF2": -0.78, "optB88-vdW": -1.01, "HSE06-D3(BJ)": -0.86, "ωB97M-V": -0.88, "spread": "0.23 eV (26%)"}, "vibrations": "calculated", "notes_on_the_results": {"doubts": ["No barrier was found on the path to its product. By r²SCAN+rVV10 at 250 °C its product mostly falls back, so its rate rests on the assumed further step, and would be higher if that is quicker."]}}, "other_reactions": [{"equation": "O–H* + SiMe₃(NMe₂) → O–SiMe₃* + HNMe₂", "doubts": ["Some of these results are doubtful; see the notes after them."], "r²SCAN+rVV10": {"reaction_energy_with_the_by_product_in_the_gas_eV": -0.62}, "notes_on_the_results": {"doubts": ["Its saddle is very loose, or another motion's."]}}]}}, "inhibitor_layers": {"Ru(0001)": {"form": "a layer of SiC₅H₁₄N from SiMe₃(NMe₂), held by C–Ru and N–Ru bonds (SiMe₃(NMe₂) → SiC₅H₁₄N* + ½ H₂)", "molecules_in_the_cell": 3, "molecules_per_nm2": 1.9, "height_Å": 5.4, "bonds_to_the_face": {"C–Ru": {"for_each_molecule": 3.0, "mean_Å": 2.33}, "N–Ru": {"for_each_molecule": 1.0, "mean_Å": 2.34}}, "share_of_the_face_hidden_from_above": 0.8, "widest_opening_from_above_Å": 1.8, "widest_opening_with_one_missing_Å": 7.6, "energy_of_adding_the_first_eV": {"r²SCAN+rVV10": -1.65, "rev-vdW-DF2": -1.35, "optB88-vdW": -1.29, "spread": "0.36 eV (22%)"}, "loss_by_heat": {"equation": "C₅H₁₄NSi* → CH₂* + C₄H₁₂NSi*", "doubts": ["Only the scission of one of each molecule's Si–C bonds was searched. Its other bonds may part far sooner.", "Some of these results are doubtful; see the notes after them."], "reaction_energy_eV": {"r²SCAN+rVV10": -0.73, "rev-vdW-DF2": -0.68, "optB88-vdW": -0.59, "spread": "0.14 eV (19%)"}, "vibrations": "calculated and estimated", "log10_rate_of_crossing_its_top_per_molecule_per_second": {"r²SCAN+rVV10": [10.1, 10.6, 11.0], "rev-vdW-DF2": [10.3, 10.8, 11.1], "optB88-vdW": [9.4, 10.1, 10.5], "spread": [0.9, 0.7, 0.6]}, "notes_on_the_results": {"doubts": ["By r²SCAN+rVV10 at 250 °C its product mostly falls back, so its rate of crossing is an upper limit on its decomposing by this path.", "Another proposed path, which might be lower, came to nothing in DFT.", "In C₅H₁₄NSi* → CH₂* + C₄H₁₂NSi* nothing was followed to the gas. Its products were reached by no joined path, and may still lie far above their lowest places. So the molecule may decompose nearly as fast as it crosses that top.", "Its reaction energy is that of a lower form of the product, to which no way was calculated."]}}, "loss_by_H₂": {"equation": "C₅H₁₄NSi* + H₂ → SiMe₃(NMe₂) + H*", "doubts": ["Some of these results are doubtful; see the notes after them."], "reaction_energy_with_the_by_product_in_the_gas_eV": {"r²SCAN+rVV10": 0.61, "rev-vdW-DF2": 0.45, "optB88-vdW": 0.54, "spread": "0.16 eV (26%)"}, "vibrations": "calculated", "log10_rate_per_molecule_per_second": {"r²SCAN+rVV10": [-1.6, 2.5, 4.5], "rev-vdW-DF2": [1.6, 3.6, 3.9], "optB88-vdW": [2.0, 3.4, 3.5], "spread": [3.6, 1.1, 1.0]}, "notes_on_the_results": {"doubts": ["Its path passes through a minimum at -1.14 eV in r²SCAN+rVV10, and its rate includes the wait there, with another state's vibrations standing in for that minimum's.", "This is of H₂'s binding. The face has rearranged under the bound molecule, in that 2 of its Ru–C and 1 of its Ru–H bonds parted. The binding includes that, and no barrier to it was searched for.", "This is of H₂'s binding. The bound molecule has a bond far longer than in the gas (H–H, by 31%), so it's only loosely called whole.", "The layer is crowded, in that its weakest molecule gains 0.4 eV less than a lone one in r²SCAN+rVV10. Any one molecule's loss can relieve that, so a fast loss may only thin the layer."]}}}, "GaN": {"no_layer": "No layer was built, since by r²SCAN+rVV10 the whole molecule leaves within a second even at 100 °C, and no reaction that was found would leave a lasting product within an hour at 1 kPa and up to 400 °C."}}, "precursor_on_a_full_layer": {"Ru(0001)": {"note": "These take the layer as given, though r²SCAN+rVV10 doesn't show it to stay at 150 or 250 or 350 °C.", "cell": "1.57 nm², with 163 atoms in the slab and its layer, 2×2 k-points and a cutoff of 540 eV", "not_searched": ["No attack on the inhibitor was searched, since none of the usual sorts suits it and this precursor."], "whole_molecule": {"held_by": "no bond or hydrogen bond, going by distances", "shortest_distances_Å": {"its O to an inhibitor's H": 2.4}, "height_of_its_Ru_above_the_undisturbed_layer's_highest_heavy_atom_Å": 2.3, "bader_charge_of_the_bound_molecule_e": -0.02, "binding_energy_eV": {"r²SCAN+rVV10": -0.45, "rev-vdW-DF2": -0.33, "optB88-vdW": -0.55, "spread": "0.22 eV (49%)"}, "vibrations": "estimated", "desorption": {"log10_rate_constant_per_second": {"r²SCAN+rVV10": ["at once", "at once", "at once"], "rev-vdW-DF2": ["at once", "at once", "at once"], "optB88-vdW": [12.3, "at once", "at once"]}}}, "notes_on_the_results": {"doubts": ["The whole precursor binds more strongly once it has entered between the inhibitors, which is listed as a reaction."]}}}, "precursor_on_a_layer_with_one_molecule_missing": {"Ru(0001)": {"note": "These take the layer as given, though r²SCAN+rVV10 doesn't show it to stay at 150 or 250 or 350 °C.", "cell": "1.57 nm², with 142 atoms in the slab and its layer, 2×2 k-points and a cutoff of 540 eV", "not_searched": ["No further reaction was searched, since in the learned potential the precursor reacts freely with the face itself."], "whole_molecule": {"held_by": "bonding of its C to the face's Ru, bonding of its Ru to the face's Ru and bonding of its O to the face's Ru", "shortest_distances_Å": {"its Ru to the face's Ru": 2.62, "its C to the face's Ru": 1.95}, "height_of_its_Ru_above_the_undisturbed_layer's_highest_heavy_atom_Å": -2.3, "bader_charge_of_the_bound_molecule_e": -1.38, "binding_energy_eV": {"r²SCAN+rVV10": -3.9, "rev-vdW-DF2": -3.33, "optB88-vdW": -3.19, "spread": "0.71 eV (18%)"}, "vibrations": "estimated", "desorption": {"log10_prefactor_per_second_at_250_C": 19.0, "log10_rate_constant_per_second": {"r²SCAN+rVV10": [-27.3, -18.4, -12.4], "rev-vdW-DF2": [-20.4, -12.9, -7.8], "optB88-vdW": [-18.8, -11.6, -6.7], "spread": [8.5, 6.8, 5.7]}}}, "fastest_reaction_by_r²SCAN+rVV10_at_250_C": {"equation": "Ru(tmm)(CO)₃ → Ru(tmm)(CO)₂* + CO*", "doubts": ["Some of these results are doubtful; see the notes after them."], "sort": "scission of its Ru–CO bond", "reaction_energy_eV": {"r²SCAN+rVV10": -3.65, "rev-vdW-DF2": -2.98, "optB88-vdW": -2.99, "spread": "0.67 eV (18%)"}, "vibrations": "estimated", "notes_on_the_results": {"doubts": ["Its energy rises all the way to its products, with no transition state. By r²SCAN+rVV10 at 250 °C its product mostly falls back, so its rate rests on the assumed further step, and would be higher if that is quicker, as when its parts move apart on the metal or one of them desorbs."]}}}}, "comparison": {"about": "These are calculated steps on ideal slabs, and no forecast of whether or where a film grows, even where the methods agree. A rule that we built on such steps called 22 of 50 published cases of selective deposition rightly (44%), where always saying “no selectivity” gets 25. What follows comes from the same states as the rates above. The precursor's uptake is how often an empty site gains it for at least a second. Where the bound molecule stays that long, every collision is assumed to count, less any that a calculated saddle before that state turns back. Otherwise it's the collisions times the chance of its likeliest reaction that leaves its central atom there. It has a range where a product can fall back or carry that atom off, or where the whole molecule, if it ignored its neighbours, would fill most sites but leaves within a second, as the further step that uses that state up takes a second or no time. Where r²SCAN+rVV10 has a by-product leave within that second, its calculated exit is the further step, and gives no range. By our own criterion the inhibitor stays where a lone molecule takes the layer's form within 100 s at 100 Pa, and then can't return to the gas within a second. A form that loses an H to a metal, or an acidic one to a bare metallic nitride's N or a metal's adsorbed O (whose hop to the metal is assumed), stays instead unless it's over 0.2 eV uphill in free energy, with that H adsorbed or gone as H₂ at 0.1 Pa, and always where we lack the H's energy. The layer is then taken to be complete, unless heat removes one of its molecules, or takes one over the top of a scission on a metal (other than a β hydrogen's), within a second, which may only thin it, and the precursor then has no rate. Nor has it where a form that wouldn't last crosses such a top, or loses one of two fragments other than H, sooner than it returns to the gas. Otherwise, where no form stays the surface is taken to be clean, though a few molecules may still break there, and where only another form does, whose layer wasn't calculated, the precursor has no rate. A layer is full by our own cut-off on what a further molecule gains, and a missing molecule's site is as it was before the inhibitor came. Further bonds, cross-links and reactions of a molecule's leftover ligands are left out, and only a few sorts of loss were searched. A form that has given off a by-product is assumed not to return, though on a hydroxylated oxide it might, by taking a neighbouring OH's proton.", "the_inhibitor's_fate": {"Ru(0001)": {"note": "These leave out a possible way of decomposing, which wasn't searched.", "r²SCAN+rVV10": ["thins or decomposes", "thins or decomposes", "thins or decomposes"], "rev-vdW-DF2": ["thins or decomposes", "thins or decomposes", "thins or decomposes"], "optB88-vdW": ["thins or decomposes", "thins or decomposes", "thins or decomposes"]}, "GaN": {"r²SCAN+rVV10": ["reacts too slowly to stay", "reacts too slowly to stay", "reacts too slowly to stay"], "rev-vdW-DF2": ["reacts too slowly to stay", "reacts too slowly to stay", "reacts too slowly to stay"], "optB88-vdW": ["reacts too slowly to stay", "reacts too slowly to stay", "reacts too slowly to stay"], "HSE06-D3(BJ)": ["reacts too slowly to stay", "reacts too slowly to stay", "reacts too slowly to stay"], "ωB97M-V": ["reacts too slowly to stay", "reacts too slowly to stay", "reacts too slowly to stay"]}}, "log10_of_the_precursor's_uptake_on_Ru(0001)_over_that_on_GaN": {"without the inhibitor": {"rev-vdW-DF2": ["16.5 to 20.5", "14.3 to 17.3", "12.8 to 15.1"], "optB88-vdW": ["13.3 to 16.9", "11.7 to 14.5", "10.6 to 12.7"]}}, "at_250_C": {"the inhibitor": "By r²SCAN+rVV10, on Ru(0001) the inhibitor thins or decomposes, and on GaN it reacts too slowly to stay. On Ru(0001) heat breaks up a better-held molecule of the layer in very roughly 10^-11 s (C₅H₁₄NSi* → CH₂* + C₄H₁₂NSi*, -0.7 eV), though its fragments may rejoin. What that leaves can differ from the calculated gap. On Ru(0001) H₂ removes a better-held molecule of the layer in about 10^-3 s (C₅H₁₄NSi* + H₂ → SiMe₃(NMe₂) + H*, +0.6 eV), which may only thin it, as it's crowded. What that leaves can differ from the calculated gap.", "without the inhibitor": "By r²SCAN+rVV10, on Ru(0001) the precursor binds by 4.2 eV and stays, and is assumed to be taken up at every collision, which is an upper limit, as any barrier on its way in is left out. On Ru(0001) its bound state already has a bond far longer than in the gas, and so is partly reacted. On GaN the precursor is taken up by reacting (Ru(tmm)(CO)₃ → Ru(tmm)(CO)₂* + CO), at under 10^-10 s⁻¹, or at about 10^-8 s⁻¹ if the product of another path (O–H* + Ru(tmm)(CO)₃ → O–Ru(CO)₃(tmm·H)*), which can fall back, is used up at once. Its calculated uptake is at least tenfold faster on Ru(0001) by all 3 methods."}}, "run_times": {"about": "Measured hours of all the calculations that this pair draws on, most of which other records share. A card is a GPU.", "programs": ["dft", "dft", "PET-MAD-S 1.6.0", "dft-python", "simple-dftd3 1.7"], "r²SCAN+rVV10": {"core_hours": 2027.68}, "rev-vdW-DF2": {"core_hours": 185.72}, "optB88-vdW": {"core_hours": 202.08}, "HSE06-D3(BJ)": {"core_hours": 266.22, "card_hours": 0.01}, "ωB97M-V": {"core_hours": 684.66, "card_hours": 0.01}, "searches, and other runs": {"core_hours": 752.28, "card_hours": 0.2}}}